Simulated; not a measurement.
{"formula": "V4Co2N", "space_group": "Fd-3m", "property": "electric field gradients and quadrupole couplings", "method": {"name": "r²SCAN", "program": "dft", "known_error": "In our tests on 74 crystals, none a known magnet or with a U, 83 quadrupole couplings lay typically 10% from the measured ones, but small ones can be far off, and in four salts with nearly degenerate d orbitals Fe's Mössbauer splittings were mostly 1.6 to 3 times too large."}, "notes": ["The gradients are for atoms at rest. Vzz is the tensor's principal value of largest size. A coupling is the size of eQVzz/h, for the isotope's tabulated quadrupole moment Q (Stone, IAEA, INDC(NDS)-0833, 2021). A site's number counts its element's sites in the structure's order.", "The gradients are those of the magnetic state, whose order, uneven filling of the orbitals or slight distortion can give a site a gradient or an asymmetry that the structure's symmetry forbids. Where it makes a site's atoms differ, the largest is given. An NQR line leaves out the hyperfine field of that order, which would split it.", "The remaining notes are on the crystal's structure and ground state.", "r²SCAN can give a metal moments that are too large, or that the real one lacks, and can choose the wrong order."], "caution": "Some of these results are doubtful; see the notes after them.", "structure": {"origin_choice": 2, "cell": {"a": 10.775}, "sites": [["V", "16c", 0, 0, 0], ["V", "48f", 0.4396, 0.125, 0.125], ["Co", "32e", 0.2083, 0.2083, 0.2083], ["N", "16d", 0.5, 0.5, 0.5]], "relaxed_in": "r²SCAN", "starting_structure": "a calculated one from the Materials Project"}, "values": {"sites": {"V1": {"Vzz_1e21_V_per_m2": -1.66, "asymmetry": 0.0, "Vzz_axis": "along ⟨111⟩", "isotope": "51V", "quadrupole_coupling_size_MHz": 2.09, "highest_NQR_line_MHz": 0.448}, "V2": {"Vzz_1e21_V_per_m2": 1.64, "asymmetry": 0.44, "Vzz_axis": "along ⟨100⟩", "isotope": "51V", "quadrupole_coupling_size_MHz": 2.06, "highest_NQR_line_MHz": 0.432}, "Co": {"Vzz_1e21_V_per_m2": 0.45, "asymmetry": 0.0, "isotope": "59Co", "quadrupole_coupling_size_MHz": 4.57, "highest_NQR_line_MHz": 0.979}, "N": {"Vzz_1e21_V_per_m2": 0.02}}}, "ground_state": {"method": "r²SCAN", "program": "dft", "energy_above_hull_meV_per_atom": 3, "magnetic_order": "ferromagnetic"}, "notes_on_the_results": {"notes": ["By Löwdin's projections, V1's d orbitals hold 4.03 electrons, and dxy + dx²−y² − (dxz + dyz)/2 − dz² is −0.12, with z along the axis of Vzz; V2's d orbitals hold 3.91 electrons, and dxy + dx²−y² − (dxz + dyz)/2 − dz² is −0.06, with z along the axis of Vzz. These counts move charge from anions to cations, so they compare only between sites with like neighbours, and to about 0.03 electron. A positive imbalance makes Vzz more positive, but uneven p orbitals, which aren't counted, often outweigh it.", "At Co and N, a coarser mesh of k-points may change the gradient by up to a quarter, or by 0.04 × 10²¹ V/m² where it is small.", "At N the asymmetry comes out as 0.00, and 14N's coupling and highest NQR line as 0.011 and 0.008 MHz. Only Vzz is given as a value, and it shows only that the gradient is near zero, since in a metal so small a one may be mostly the k-mesh's noise."]}, "run_times": {"this_property": ["r²SCAN single point with electric field gradients, 2 runs (28 atoms, spin-polarised): 47 s (6×6×6 k-mesh) and 61 s (7×7×7 k-mesh) on 16 vCPUs (AMD EPYC).", "r²SCAN single point (28 atoms, 8×8×8 k-mesh, spin-polarised): 69 s on 16 vCPUs (AMD EPYC).", "Together these used 47 vCPU-minutes."]}}